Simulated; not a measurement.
{"formula": "La2Ni3IrSi4", "space_group": "P4mm", "property": "Mössbauer parameters", "of": {"nucleus": "193Ir"}, "method": {"name": "r²SCAN", "program": "dft", "known_error": "These runs use's own PAW data, which differ from the ground state's."}, "notes": ["Spin–orbit coupling is left out, which can move the gradients at and beside Ir. In our tests it moved some heavy elements' by next to nothing, and Bi's in Bi₂Se₃ by over half."], "values": {"sites": {"Ir": {"isomer_shift_mm_per_s": 1.1, "quadrupole_splitting_mm_per_s": -0.75, "Vzz_1e21_V_per_m2": -4.85, "asymmetry": 0, "Vzz_axis": "along c (towards a neighbouring Si)"}}}, "structure": {"cell": {"a": 4.144, "c": 9.66}, "sites": [["La", "1a", 0, 0, 0], ["La", "1b", 0.5, 0.5, 0.4965], ["Ni", "1a", 0, 0, 0.6196], ["Ni", "2c", 0.5, 0, 0.2482], ["Ir", "1b", 0.5, 0.5, 0.8714], ["Si", "1a", 0, 0, 0.3665], ["Si", "1b", 0.5, 0.5, 0.1293], ["Si", "2c", 0.5, 0, 0.7383]], "relaxed_in": "r²SCAN", "starting_structure": "a calculated one, made by putting other elements into a structure from the Materials Project or the Crystallography Open Database and relaxing it with the learned potential PET-OMat"}, "ground_state": {"method": "r²SCAN", "program": "dft", "energy_above_hull_meV_per_atom": 33, "magnetic_order": "none"}, "notes_on_the_results": {"notes": ["The parameters are for atoms at rest. Velocities are for the γ ray of 73 keV. The splitting has the sign of eQVzz, for the ground level's tabulated quadrupole moment Q of +751 mb (Stone, IAEA, INDC(NDS)-0833, 2021).", "By Löwdin's projections in the DFT code, Ir's d orbitals hold 8.11 electrons, and dxy + dx²−y² − (dxz + dyz)/2 − dz² is −0.01, with z along the axis of Vzz. These counts move charge from anions to cations, so they compare only between sites with like neighbours, and to about 0.03 electron. A positive imbalance makes Vzz more positive, but uneven p orbitals, which aren't counted, often outweigh it.", "The isomer shift is against Ir metal, from the density at the nucleus by a straight line that is fitted to the measured shifts of 7 sites. So few sites make the known error itself unsure, and five of them are complex ions, which we calculated in salts of our own choice.", "The remaining notes are on the crystal's structure and ground state.", "The crystal lies 33 meV per atom above another structure of this formula, one from Alexandria in space group P-4m2."]}, "run_times": {"this_property": ["r²SCAN single point with electric field gradients (10 atoms, 2,352 k-points): 62 s on 4 vCPUs (Intel Xeon).", "r²SCAN single point with electric field gradients on a coarser k-mesh as a check (10 atoms, 1,152 k-points): 54 s on 4 vCPUs (Intel Xeon).", "r²SCAN single point (10 atoms, 576 k-points): 38 s on 4 vCPUs (AMD EPYC).", "Together these used 10 vCPU-minutes."]}}